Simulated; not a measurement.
{"formula": "Zn0.75Fe0.25Cr2O4", "space_group": "Fd-3m", "property": "random alloy", "of": {"alloy": "Zn1-xFexCr2O4", "x": 0.25}, "method": {"name": "r²SCAN+U (U = 2.5 eV on Fe and 1 eV on Cr) on a special quasirandom cell of 112 atoms, at 0 K and without the entropy of mixing; the gap is HSE06's without spin–orbit coupling, from that cell's highest filled level to its lowest empty one", "program": "The DFT code, and icet 4.0 for the arrangement", "known_error": "In our tests on 44 magnetic insulators of 3d metals, HSE06 missed the measured gap, mostly an edge of absorption, by 0.7 eV on average, and was usually too wide."}, "notes": ["The gap is that of one small arrangement, whose outermost levels may lie on a few atoms, so it can differ in a larger cell.", "In our tests two codes' mixing energies differed by up to 1.3 meV per atom, which here would be 0.05 eV in the interaction parameter.", "r²SCAN+U can choose the wrong magnetic order for an end member, or give one to a crystal that really has none.", "The cell holds only 4 Fe atoms, so it is a rough stand-in for a random alloy.", "The distances are means over each shared site's 4 nearest atoms.", "The formation energy is relative to hcp Zn, Fe's fitted energy, Cr's fitted energy and O₂'s fitted energy."], "caution": "Some of these results are doubtful; see the notes after them.", "structure": {"origin_choice": 2, "cell": {"a": 8.347}, "sites": [[{"Zn": 0.75, "Fe": 0.25}, "8a", 0.125, 0.125, 0.125], ["Cr", "16d", 0.5, 0.5, 0.5], ["O", "32e", 0.2615, 0.2615, 0.2615]], "relaxed_in": "r²SCAN+U", "starting_structure": "one between the relaxed ZnCr2O4 and FeCr2O4, both begun in the structure of ZnCr2O4, which is a measured one from the Crystallography Open Database"}, "values": {"band_gap_eV": 3.1, "mixing_energy_meV_per_atom": 1.4, "interaction_parameter_eV_per_shared_site": 0.051, "formation_energy_eV_per_atom": -2.236, "net_spin_moment_μB_per_atom": null, "mean_sizes_of_spin_moments_in_atomic_spheres_μB": {"Fe": 3.32, "Cr": 2.43}, "density_g_per_cm3": 5.28, "volume_Å3_per_atom": 10.38, "volume_above_vegards_law_percent": 0.0, "mean_nearest_neighbour_distances_Å": {"Zn–O": 1.97, "Fe–O": 2.0}}, "ground_state": {"method": "r²SCAN+U", "program": "dft", "energy_above_hull_meV_per_atom": 1}, "notes_on_the_results": {"notes": ["Those differ slightly, which adds to the error of any difference between the runs, and can by itself fail a check.", "The cell's spins were started in the antiferromagnetic order that was found for ZnCr2O4, with its ions' orbitals filled as in the end members. Another cell, which was started in FeCr2O4's order, gave a mixing energy of 5.3 meV per atom, at x = 0.25. No other start was tried, so a lower state may exist, and a real alloy's spins may be disordered. The mixing energy is taken from each end member's own lowest state, which for FeCr2O4 is ferrimagnetic.", "ZnCr2O4 has no spin on some or all of the sites of Fe, whose spins were started all parallel, which needn't be their own order.", "The structure is the supercell's average, in ZnCr2O4's symmetry, and the atoms lie up to 0.04 Å from its sites. A learned potential took the relaxation's first steps, and DFT finished it.", "The cell's net moment of 0.14 μB per atom doesn't count as a value, since it may depend on this one arrangement, and on how its spins were started."]}, "run_times": {"this_property": ["r²SCAN+U single point, 8 runs: from 5 s (14 atoms, 4×4×4 k-mesh, light settings) to 15 s (28 atoms, 32 k-points, spin-polarised, light settings) on 4 vCPUs (AMD EPYC), summing to 78 s.", "r²SCAN+U single point (28 atoms, 150 k-points, spin-polarised): 15 s on 16 vCPUs (AMD EPYC).", "r²SCAN+U relaxation, 2 runs (14 atoms, 4×4×4 k-mesh, spin-polarised, 5 steps): 13 to 15 s each on 4 vCPUs (AMD EPYC).", "r²SCAN+U relaxation, 2 runs (28 atoms, 36 k-points, spin-polarised, 5 steps): 12 to 18 s each on 16 vCPUs (AMD EPYC).", "r²SCAN+U single point with band energies, 3 runs (28 atoms, 150 k-points, spin-polarised): from 30 s (bands at 19 k-points) to 41 s (bands at 65 k-points) on 16 vCPUs (AMD EPYC), summing to 1.7 min.", "The learned potential PET-OMat, first guess at the structure, which DFT may not use (14 atoms): 12 s on 4 vCPUs (AMD EPYC).", "r²SCAN+U single point, 3 runs (14 atoms): from 5 s (75 k-points, light settings) to 17 s (4×4×4 k-mesh, spin-polarised) on 4 vCPUs (AMD EPYC), summing to 36 s.", "r²SCAN+U search for the lowest filling of the orbitals, 3 runs (14 atoms, 16 k-points, spin-polarised, light settings): 6 to 84 s each on 4 vCPUs (AMD EPYC), summing to 2.8 min.", "r²SCAN+U single point, 20 runs (spin-polarised): from 5 s to 18 s (both of those: 14 atoms, 75 k-points, light settings) on 4 vCPUs (AMD EPYC), summing to 3.7 min.", "r²SCAN+U single point, 2 runs (112 atoms, 60 k-points, spin-polarised): 12 to 15 min each on 16 vCPUs (AMD EPYC).", "r²SCAN+U relaxation, 5 runs (14 atoms, spin-polarised): from 17 s (75 k-points, 6 steps) to 33 s (75 k-points, 5 steps) on 4 vCPUs (AMD EPYC), summing to 1.8 min.", "r²SCAN+U relaxation, 5 runs (spin-polarised): from 9 s (14 atoms, 245 k-points, 2 steps) to 4.8 min (112 atoms, 12 k-points, 4 steps) on 16 vCPUs (AMD EPYC), summing to 9.8 min.", "r²SCAN+U single point with band energies, 4 runs (spin-polarised): from 9 s (14 atoms, 245 k-points, bands at 29 k-points) to 22 min (112 atoms, 60 k-points, bands at 49 k-points) on 16 vCPUs (AMD EPYC), summing to 43 min.", "r²SCAN+U single point with band energies, 2 runs (14 atoms, 245 k-points, spin-polarised): 14 s (bands at 7 k-points) and 17 s (bands at 14 k-points) on 4 vCPUs (AMD EPYC).", "The learned potential PET-OMat, relaxations of the shaken end members, with the choice of their supercell, 2 runs (112 atoms): 45 to 52 s each on 4 vCPUs (AMD EPYC).", "icet and the learned potential PET-OMat, search for a special quasirandom structure, and its relaxation to start DFT from, 2 runs (112 atoms): 31 to 34 s each on 4 vCPUs (AMD EPYC).", "HSE06 single point with band energies (112 atoms, 4 k-points, bands at 2 k-points, spin-polarised): 6.5 min on 32 vCPUs (AMD EPYC).", "Together these used 26 vCPU-hours.", "Its runs, timed or not, include those on its pure end members."]}}